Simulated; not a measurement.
{"formula": "AgInO2", "space_group": "R-3m", "property": "relaxed structure and ground state", "method": {"name": "B3LYP", "program": "dft", "in_general": "The crystal is relaxed with density functional theory in a plane-wave PAW code, using B3LYP, a hybrid functional that was fitted to molecules, with a fifth of exact exchange, with spin. DFT starts from a learned potential's guess (PET-MAD or PET-OMat) where that lies near the starting structure, and from the starting structure too where the guess goes far. A few collinear magnetic orders are tried wherever a moment survives, and the relaxation keeps the starting symmetry unless such an order lowers it. All this is at 0 K, for perfectly ordered crystals, without zero-point energy, spin–orbit coupling, a Hubbard U or long-range dispersion forces. Here r²SCAN relaxes each crystal first and searches its magnetic orders. B3LYP then relaxes it again on a coarser k-mesh, and its energy is corrected to the usual mesh by the change that r²SCAN shows between the two. In HSE06, where we tested it, that leaves an error of about 2 meV per atom in an insulator, and up to 20 in a metal. Where both functionals give a crystal no moments and a gap of over 0.15 eV, and r²SCAN shows that the coarser mesh displaces its structure, that is corrected in the same way."}, "values": {"volume_Å3_per_atom": 15.33, "density_g_per_cm3": 6.9, "formation_energy_eV_per_atom": -1.166, "band_gap_eV": 1.91, "least_direct_gap_eV": 2.72, "magnetic_order": "none"}, "structure": {"cell": {"a": 3.338, "c": 19.066}, "sites": [["Ag", "3a", 0, 0, 0], ["In", "3b", 0, 0, 0.5], ["O", "6c", 0, 0, 0.1105]], "relaxed_in": "B3LYP", "starting_structure": "a measured one from the Crystallography Open Database", "before_relaxation": {"space_group": "R-3m", "cell": {"a": 3.277, "c": 18.878}, "sites": [["Ag", "3a", 0, 0, 0], ["In", "3b", 0, 0, 0.5], ["O", "6c", 0, 0, 0.11]]}}, "measured": ["Measured at an unlisted temperature: a = 3.277 Å and c = 18.878 Å (Köhler and Jansen, Journal of Solid State Chemistry, 1987; COD 1509397). The relaxed volume is 4.8% larger. In the measured cell, the relaxed fractional coordinates put every atom within 0.01 Å of its measured place."], "notes_on_the_results": {"notes": ["Relaxed AgInO₂: space group R-3m, 4 atoms in the primitive cell, 15.33 Å³ per atom, 6.90 g/cm³", "Neighbours: Ag has 2 O at 2.11 Å (180° apart). In has 6 O at 2.20 Å [InO₆ octahedron, angles 82 to 98°]. O has 1 Ag at 2.11 Å and 3 In at 2.20 Å. The shortest Ag–Ag distance is 3.34 Å, In–In 3.34 Å and Ag–In 3.72 Å.", "Formation energy: −1.166 eV per atom, from fcc Ag (space group Fm-3m), tetragonal In (space group I4/mmm) and O₂ molecules.", "Magnetism: no moments. No lower state with moments came from a search in r²SCAN, or from a start with high spins in B3LYP.", "r²SCAN had relaxed the crystal to 14.75 Å³ per atom.", "Band gap (B3LYP): 1.91 eV, indirect, from a point near k = (0.21, 0.4, 1) to Γ. The least direct gap is 2.72 eV, at Γ. On this structure r²SCAN's gap is 0.64 eV, and its least direct gap is 1.38 eV. Here k is in the reciprocal axes of the conventional cell."]}, "run_times": {"this_calculation": ["r²SCAN single point, 7 runs: from 3 s (4 atoms, 196 k-points, spin-polarised) to 10 s (8 atoms, 128 k-points, spin-polarised, light settings) on 4 vCPUs (AMD EPYC), summing to 32 s.", "r²SCAN relaxation (4 atoms, 432 k-points, 5 steps): 5 s on 4 vCPUs (AMD EPYC).", "B3LYP single point, 3 runs (4 atoms): from 7 s (196 k-points) to 10 s (196 k-points, spin-polarised) on 16 vCPUs (AMD EPYC), summing to 26 s.", "B3LYP single point, 2 runs (4 atoms, 196 k-points): 22 s and 24 s (spin-polarised) on 16 vCPUs.", "PBEsol+U single point (4 atoms, 49 k-points, spin-polarised): 3 s on 4 vCPUs (Intel Xeon).", "B3LYP relaxation (4 atoms, 196 k-points, 6 steps): 17 s on 16 vCPUs (AMD EPYC).", "r²SCAN single point with band energies, 2 runs (4 atoms, 400 k-points): 3 s (bands at 33 k-points) and 5 s (bands at 214 k-points) on 4 vCPUs (AMD EPYC).", "B3LYP single point with band energies (4 atoms, 256 k-points, bands at 2 k-points): 8 s on 16 vCPUs (AMD EPYC).", "Together these used 29 vCPU-minutes."]}}